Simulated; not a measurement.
{"material": "amorphous W₇₅Zr₂₅", "nominal_atomic_percent": {"W": 75.0, "Zr": 25.0}, "how_its_cells_were_made": "The learned potential PET-MAD-S 1.6 cooled 6 melts of about 100 atoms (starting temperature 3000 to 3500 K) at 23 to 220 K/ps, with its pressure corrected to DFT's, to 45% of their starting temperature, and then to 300 K in a few ps. VASP, in r²SCAN at one k-point, without spin, then relaxed each glass's atoms and volume at 0 K. So fast a quench leaves more disorder than a real glass has, and the composition may really crystallise or unmix.", "cell": "Number 2 of 6. One cell's values scatter about the glass's.", "atoms_in_the_cell": {"W": 75, "Zr": 25}, "structure": {"method": "A learned potential's quench, relaxed in r²SCAN by VASP.", "cubic_cell_side_angstrom": 12.18, "positions_angstrom": {"W": [[1.87, 5.54, 10.84], [4.2, 8.99, 0.54], [4.2, 3.69, 11.12], [6.37, 4.89, 3.22], [4.07, 0.08, 5.14], [3.37, 1.48, 0.39], [8.62, 10.39, 2.32], [9.61, 11.64, 8.89], [7.64, 0.09, 0.74], [3.49, 8.78, 3.29], [10.15, 11.28, 4.32], [8.5, 2.7, 0.93], [4.12, 6.32, 11.72], [1.88, 3.92, 8.43], [5.32, 8.5, 7.82], [9.48, 10.12, 6.8], [5.08, 11.76, 0.01], [1.99, 10.74, 5.57], [2.38, 6.49, 3.92], [6.61, 4.63, 0.02], [4.53, 6.54, 2.33], [9.47, 0.85, 11.09], [5.29, 10.03, 10.11], [9.3, 9.94, 11.67], [1.53, 9.69, 1.04], [3.88, 10.7, 7.78], [10.34, 5.04, 4.91], [11.39, 6.49, 2.61], [3.36, 1.95, 3.27], [5.57, 0.99, 7.01], [8.86, 3.58, 10.51], [8.29, 1.07, 3.17], [2.66, 8.24, 6.3], [0.24, 4.64, 0.74], [7.53, 1.8, 8.84], [4.9, 0.43, 9.59], [10.36, 0.41, 1.7], [7.1, 6.44, 7.86], [1.33, 8.24, 10.94], [0.74, 2.09, 2.03], [11.98, 9.11, 6.26], [4.14, 4.24, 4.18], [0.17, 6.67, 5.37], [6.89, 11.04, 7.84], [11.07, 2.62, 11.94], [9.15, 7.89, 1.26], [8.24, 3.47, 4.31], [3.34, 8.35, 9.5], [6.59, 4.51, 9.55], [7.92, 9.01, 9.08], [6.65, 6.99, 0.74], [2.48, 5.27, 6.25], [6.01, 1.82, 4.54], [7.92, 6.05, 5.27], [12.07, 0.33, 9.86], [4.52, 2.84, 8.75], [4.91, 9.72, 5.35], [1.52, 1.18, 4.91], [0.8, 8.94, 3.79], [11.95, 4.35, 6.83], [11.74, 10.46, 11.23], [6.89, 9.51, 0.22], [0.27, 11.67, 3.34], [0.51, 0.14, 0.47], [3.4, 2.71, 6.1], [7.4, 8.52, 6.21], [10.51, 3.56, 2.44], [6.0, 7.45, 10.35], [11.34, 7.54, 12.02], [7.36, 11.56, 10.39], [8.73, 5.75, 2.71], [9.81, 5.19, 0.4], [11.18, 9.71, 1.79], [8.96, 4.3, 7.72], [6.52, 2.0, 11.21]], "Zr": [[6.21, 3.91, 6.55], [10.89, 2.32, 8.63], [9.8, 8.3, 4.31], [10.84, 8.81, 9.29], [10.0, 6.98, 7.23], [11.39, 5.09, 9.93], [5.08, 6.75, 5.41], [10.95, 1.99, 4.64], [4.17, 5.79, 8.47], [5.72, 11.24, 2.65], [1.53, 2.57, 10.84], [5.72, 2.33, 1.79], [1.17, 10.1, 8.47], [1.78, 7.03, 1.33], [0.98, 6.89, 8.25], [2.57, 11.16, 10.89], [2.3, 0.85, 7.95], [8.63, 1.3, 6.37], [0.93, 4.08, 3.96], [2.84, 11.58, 2.36], [2.99, 4.2, 1.42], [7.37, 11.07, 4.94], [11.67, 12.05, 6.74], [6.7, 8.28, 3.25], [8.72, 6.7, 10.47]]}}, "density": {"method": "The volume that VASP's r²SCAN gave after the learned potential's quench.", "known_error": "Against 31 measured amorphous metals it was 3% high on average, and its root-mean-square error in a change was 9%.", "g_per_cm3": 14.8}, "resistivity": {"method": "Calculated by the Kubo–Greenwood formula, in r²SCAN without spin, by our plane-wave PAW DFT code, at 500 eV on a shifted 3×3×3 mesh. The formula's delta function is broadened to a half-width of 0.1 eV at 1/e of its height. The conductivity is averaged over the axes. The structure is VASP's relaxed one, with no thermal motion, so the temperature enters only by the Fermi function. Spin–orbit coupling, localisation beyond the cell, and a real sample's impurities, voids and surfaces are left out.", "known_error": "It narrowly missed our bar on 93 measured amorphous metals with under 40% of Mn, Fe and Co. It was about 10% low on average, and the root-mean-square error of the logarithm was 26% (32% among films), against 53% for one constant. By a split made afterwards, the 71 that are based on transition metals give 21% against 28%, with 83% of clearly different pairs in the right order, where our bar is 85%. All ten that measure over 300 µΩ cm came out at 0.4 to 0.7 of that. Only one of the 93 held nitrogen, and none was a boride or phosphide of an early transition metal.", "at_300_k_microohm_cm": 151.0, "at_other_broadenings_microohm_cm": {"0.05 eV": 153.0, "0.2 eV": 148.0, "0.4 eV": 142.0}, "notes_on_the_results": {"cautions": ["Among the checked alloys that were calculated at 100 to 200 µΩ cm, one constant did as well as this method (22%), so a small difference from another such alloy may not be real."]}}, "density_of_states": {"method": "Our sums over the same levels, in r²SCAN without spin, by our plane-wave PAW DFT code, each broadened by exp(−x²/s²) with s = 0.15 eV, and counting both spins.", "known_error": "It wasn't checked against measurements. A measured Sommerfeld coefficient is larger than the bare one, by the electrons' coupling to vibrations and spins.", "at_the_fermi_level_per_ev_and_atom": 0.77}, "run_times": ["r²SCAN ground state and Kubo–Greenwood sums in our DFT code (100 atoms): 385 s on 16 vCPUs (AMD EPYC)."]}